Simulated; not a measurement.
{"formula": "Ni2Zn", "space_group": "Pnma", "property": "Bader charges", "method": {"name": "r²SCAN, with Bader's analysis of the density", "program": "our DFT code", "known_error": "In our tests on over 100 crystals, our DFT code's and VASP's mean charges of an element differed by 0.01 e in the median, and by about 0.3 e at most, in perchlorates, where our DFT code's match a calculation with all the electrons."}, "notes": ["A Bader charge is not an oxidation state: in a salt it's usually smaller, and in an alloy it also counts how the atoms share the space.", "Our own script averages the atoms' charges, and gives any maximum of the density on a bond between two like atoms of a non-metal or metalloid to those atoms.", "Electrons between the atoms, as in an electride, count as an atom's unless the density has a maximum there."], "caution": "The crystal's structure or ground state is in some doubt; see the notes after the results.", "structure": {"cell": {"a": 4.993, "b": 3.607, "c": 7.443}, "sites": [["Ni", "4c", 0.1102, 0.25, 0.2493], ["Ni", "4c", 0.1301, 0.25, 0.5806], ["Zn", "4c", 0.1371, 0.25, 0.9108]], "relaxed_in": "r²SCAN", "starting_structure": "a calculated one from the Alexandria database"}, "values": {"mean_charges_e": {"Ni": -0.14, "Zn": 0.27}, "mean_basin_volumes_Å3": {"Ni": 11.4, "Zn": 10.8}}, "ground_state": {"method": "r²SCAN", "program": "our DFT code", "energy_above_hull_meV_per_atom": 29, "magnetic_order": "ferromagnetic"}, "notes_on_the_results": {"notes": ["The remaining notes are on the crystal's structure and ground state.", "DFT often gives a metal weak moments that the real one lacks, so this one's may not be real."]}, "run_times": {"this_property": ["Our DFT code, r²SCAN single point with Bader charges (12 atoms, 700 k-points, spin-polarised): 94 s on 16 vCPUs (Intel Xeon)."]}}